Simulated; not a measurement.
{"step": "SiClF* → SiCl* + F*", "face": "CoSi₂(110)", "about": "Part of a network of reactions for the thermal atomic layer deposition of CoSi2 on itself. The slab was cut from the crystal at rev-vdW-DF2's lattice (a = 5.349 Å), and is 7.6 Å thick, with its lowest 60% of atoms held and Co and Si outermost. In rev-vdW-DF2 its surface energy is 16% above that of the lowest face that was tried, (111), at chemical potentials midway between those of the film's equilibria with its two neighbouring solids. In rev-vdW-DF2's tests of this slab with Cl, CO and an adatom, a finer k-mesh than the energies' moved an energy of adsorption by up to 0.03 eV (1.8%), a wider cell (where the site was the same) by 0.02 eV (1.3%), and more held layers by 0.03 eV (1.8%), where the percentages are of those energies' mean size.", "method": "Plane-wave PAW DFT in our DFT code. rev-vdW-DF2 made the structures and vibrations, from starts that learned potentials proposed, and r²SCAN+rVV10, optB88-vdW and RPBE are single points on those structures. optB88-vdW is close kin to rev-vdW-DF2, so their agreement shows little, and RPBE has no dispersion, so it binds large fragments too weakly. A star marks what is adsorbed. Each fragment is alone in its cell on a clean face, where a film that grows is crowded and rough. Energies are electronic, with no zero-point energy unless they say so. The slab is Co30Si60, with its lowest 54 atoms held, in a cell of 1.21 nm² by 25 Å, with a dipole correction. Its k-mesh is 2×2 shifted for structures and 3×3 shifted for energies, which are extrapolated from a Gaussian smearing of 0.2 eV. Each energy had a search for lower electronic states. rev-vdW-DF2's also tested for a magnet, and the other methods have spin only where it found one. Wavenumbers are with the slab held still, so by the reduced mass the stretch of a bond to one of its atoms is too low, by up to about half where that atom is much the lighter. Reactants and products are each at their lowest found, and apart, from runs that aren't among those timed here. Atoms count as bonded within 1.22 times the sum of their covalent radii plus 0.1 Å, and hollows of different stacking aren't told apart.", "search": "The learned potential PET-MAD began 18 scans and 40 guesses with the bonds half made, and refined the lowest, which it also tried at 24 other places. Another learned potential climbed from 32 copies of the lowest tops. DFT tried 3 of the lowest paths, and a lower one may exist. Moves between sites and conformers are taken to be faster than the step. One calculator jumped between all these structures, which is the likely cause of any warning on its trajectory's energy.", "known_errors": ["Against 15 barriers of small molecules on Ru, Rh, Ir and NiAl, derived from measurements (three are those of functionals that match molecular beams, one of them RPBE), the mean absolute error was 0.41 eV (46% of the mean size) in rev-vdW-DF2, 0.50 (55%) in r²SCAN+rVV10, 0.35 (39%) in optB88-vdW and 0.16 (18%) in RPBE. On average rev-vdW-DF2 put the 7 from the gas 0.56 eV (77%) too low, the 5 splittings on the surface 0.29 eV (31%) too low and the 3 recombinations 0.28 eV (22%) too high. In rev-vdW-DF2, 29 differences between them of over 0.2 eV (0.87 on average) were 58% off, and 86% had the right sign. So rev-vdW-DF2 missed our pass mark (0.2 eV and 25%, with differences under 50% off and 85% right in sign). RPBE met it. Trends between faces are barely tested. No measured case had a halogen, a precursor or a large ligand, or was on Mo or a silicide.", "A random 162 steps were searched again on PET-MAD alone, about three times as hard and from another seed. In rev-vdW-DF2 its top was over 0.1 eV lower (about 14% of a typical barrier) in 24, and that much higher in 11. Only 10 of the lower ones were converged saddles that lead to the products, and those were at most 0.5 eV lower.", "As a test of the program alone, VASP made r²SCAN+rVV10 single points on the same structures for 1099 steps of smaller fragments without spin. Its barriers differed from our DFT code's by a mean 0.004 eV (0.6% of their mean size), and by at most 0.03."], "outcome": "The top is a saddle that was converged on DFT's forces, with a negative curvature along its mode. DFT relaxations from its two sides gave the structures before and after it. Those could stop at 0.05 eV/Å, so either may be a shelf and no true minimum.", "top_above_the_reactants_eV": {"rev-vdW-DF2": 0.65, "r²SCAN+rVV10": 0.73, "optB88-vdW": 0.7, "RPBE": 0.69, "range": "0.08 eV, 12% of their mean size (0.08 eV without RPBE)"}, "reaction_energy_eV": {"rev-vdW-DF2": -0.24, "r²SCAN+rVV10": -0.37, "optB88-vdW": -0.12, "RPBE": -0.28, "range": "0.25 eV, 99% of their mean size (0.25 eV without RPBE)", "signs": "agree"}, "rates": {"about": "By transition-state theory, at kT/h over the highest in free energy of the top and the two sides, with no tunnelling, diffusion or count of equivalent paths. Where two fragments meet, a constant is per site, and is to be multiplied by both coverages. The adsorbate's atoms vibrate harmonically on a rigid slab, with imaginary modes and those under 50 cm⁻¹ raised to that, which understates the entropy of what is loosely bound.", "°C": [200, 300, 400], "forward": {"rev-vdW-DF2_zero_point_change_to_the_top_eV": -0.04, "rev-vdW-DF2_prefactor_over_the_top_at_300_°C_per_s": "2.1e+12", "log10_rate_constant_per_s": {"rev-vdW-DF2": [5.7, 6.9, 7.7], "r²SCAN+rVV10": [4.8, 6.2, 7.1], "optB88-vdW": [5.2, 6.5, 7.4], "RPBE": [5.3, 6.6, 7.5], "range": [0.9, 0.7, 0.6], "range_without_RPBE": [0.9, 0.7, 0.6]}}, "backward": {"rev-vdW-DF2_zero_point_change_to_the_top_eV": -0.02, "rev-vdW-DF2_prefactor_over_the_top_at_300_°C_per_s": "2.5e+12", "log10_rate_constant_per_s": {"rev-vdW-DF2": [3.0, 4.6, 5.8], "r²SCAN+rVV10": [0.8, 2.8, 4.3], "optB88-vdW": [3.8, 5.3, 6.4], "RPBE": [2.2, 4.0, 5.2], "range": [3.0, 2.5, 2.1], "range_without_RPBE": [3.0, 2.5, 2.1]}}}, "in_rev-vdW-DF2": {"apart": {"SiClF*": "Si to 1 Co and 1 Si", "F*": "F to 1 Si", "SiCl*": "Si to 2 Co and 4 Si"}, "along_the_path": {"before": {"eV_against_the_top_on_the_structures_mesh": -0.66, "parting_F1–Si2_Å": 1.62, "bonded": "Si to 1 Co and 1 Si"}, "top": {"eV_against_the_top_on_the_structures_mesh": 0.0, "parting_F1–Si2_Å": 1.96, "bonded": "F to 1 Si; Si to 1 Co and 3 Si"}, "after": {"eV_against_the_top_on_the_structures_mesh": -0.44, "parting_F1–Si2_Å": 3.04, "bonded": "F to 1 Si; Si to 2 Co and 4 Si"}}, "at_the_top": {"bonds_to_the_slab_Å": {"F1–Si(s)": [1.89], "Si2–Co(s)": [2.35], "Si2–Si(s)": [2.49, 2.53, 2.87]}, "own_bonds_Å": {"F1–Si2": 1.96, "Si2–Cl3": 2.06}, "bader_charge_e": -0.47, "bader_charges_e": {"F1": -0.9, "Si2": 1.15, "Cl3": -0.71}, "work_function_eV": {"clean": 5.09, "with_it": 5.18}, "d_band_centre_of_the_bonded_atoms_when_clean_eV": -1.17, "largest_move_of_a_slab_atom_Å": 0.31, "wavenumbers_cm-1": "139i 62 99 144 158 199 224 364 536", "structure_Å": "F1 0.00 0.00 1.54; Si2 0.58 1.86 1.36; Cl3 0.67 2.17 3.40; Si(s) -0.58 -0.81 -0.07; Co(s) 2.53 2.28 0.12; Si(s) -1.42 2.81 0.13; Si(s) 0.86 3.85 -0.11; Si(s) 2.26 0.08 -0.14"}}, "run_times": ["a search for a fragment's poses with the learned potential PET-MAD (93 atoms): 701 s on 16 vCPUs (AMD EPYC).", "a search for a step's saddles with the learned potential PET-MAD (93 atoms): 932 s on 16 vCPUs (Intel Xeon).", "rev-vdW-DF2 search for a saddle and its ends in our DFT code, with the learned potential PET-MAD choosing the steps (93 atoms): 1,592 s on 16 vCPUs (Intel Xeon).", "rev-vdW-DF2 relaxation of a slab in our DFT code (90 atoms): 25 s on 16 vCPUs (AMD EPYC).", "rev-vdW-DF2 single point on a slab in our DFT code, with a search for lower electronic states, 3 runs (90 to 93 atoms): 59 to 926 s each on 16 vCPUs (AMD EPYC, Intel Xeon).", "r²SCAN+rVV10 single point on a slab in our DFT code, with a search for lower electronic states, 2 runs (90 to 93 atoms): 132 to 237 s each on 16 vCPUs (AMD EPYC, Intel Xeon).", "optB88-vdW single point on a slab in our DFT code, with a search for lower electronic states, 2 runs (90 to 93 atoms): 56 to 154 s each on 16 vCPUs (AMD EPYC, Intel Xeon).", "RPBE single point on a slab in our DFT code, with a search for lower electronic states, 2 runs (90 to 93 atoms): 38 to 50 s each on 16 vCPUs (AMD EPYC).", "searches for saddles and their ends with a learned potential, and not DFT (93 atoms): 21 s on one shared H100.", "rev-vdW-DF2 force constants of an adsorbate by finite differences in our DFT code (93 atoms): 225 s on 16 vCPUs (AMD EPYC)."]}